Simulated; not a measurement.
{"formula": "BiMgO3", "space_group": "R3", "property": "spin–orbit splittings at the band edges", "method": {"name": "r²SCAN with spin–orbit coupling", "program": "dft", "known_error": "In our tests on 11 semiconductors with no atom heavier than tellurium, r²SCAN's split-off energies were typically 5% under the measured ones (in Carrier and Wei, arXiv:cond-mat/0403409), while its gaps are usually too narrow, and its spin splittings have had only one test against measurement (Sakano et al., arXiv:1205.3005)."}, "notes": ["The bands, and so the gap, were made self-consistent with spin–orbit coupling, with no atom moved.", "Coordinates of k are in the reciprocal axes of the conventional cell.", "The remaining notes are on the crystal's structure and ground state.", "The gap in r²SCAN is typically 20 to 30% too narrow, by our tests."], "values": {"r²SCAN_gap_without_the_coupling_eV": 1.25, "r²SCAN_gap_with_the_coupling_eV": 1.25, "valence_top_at": "near k = (0.19, −0.17, 1.48)", "conduction_bottom_at": "Γ", "valence_spin_splitting_meV": 3, "conduction_spin_splitting_meV": 0, "conduction_spin_splitting_coefficient_α_eV_Å": 0.06}, "structure": {"cell": {"a": 5.542, "c": 14.216}, "sites": [["Bi", "3a", 0, 0, 0], ["Bi", "3a", 0, 0, 0.2738], ["Mg", "3a", 0, 0, 0.4829], ["Mg", "3a", 0, 0, 0.7745], ["O", "9b", 0.017, 0.313, 0.8731], ["O", "9b", 0.0289, 0.6151, 0.0435]], "relaxed_in": "r²SCAN", "starting_structure": "a calculated one from the Alexandria database"}, "ground_state": {"method": "r²SCAN", "program": "dft", "energy_above_hull_meV_per_atom": 76, "magnetic_order": "none"}, "notes_on_the_results": {"notes": ["Without the coupling, neither edge is a threefold level that lies clear of the other bands, so no split-off energy is given.", "Spins at the valence edge: the band's two branches lie 3.0 meV apart. The edge is a valley away from the k-points at which time reversal makes them meet, so it has no linear coefficient.", "Spins at the conduction edge: the band's two branches lie within 1 meV of each other. Near Γ they part by 2αk, with a linear coefficient α of 0.06 eV Å across [0 0 1] and next to nothing along it. The spins mix Rashba's pattern with a radial one. Their component along any one axis makes up at most 50% of their squared length, with each direction of k weighted by its splitting squared. Rashba's pattern makes up 84% of the spins' squared length, with the same weights."]}, "run_times": {"this_property": ["r²SCAN+SOC single point with band energies (10 atoms, 4×4×4 k-mesh, with a search for the band edges over many further k-points): 16 s on 16 vCPUs (AMD EPYC)."]}}